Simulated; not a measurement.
{"material": "TiAl(101) on MoN(10−10) (δ-MoN structure)", "family": "metal films on ceramics with which they would react", "design": {"metal": "TiAl(101)", "substrate": "MoN(10-10)"}, "interface": "TiAl(101) on MoN(10−10) (δ-MoN structure)", "metal_structure": "L1₀", "model": "A clean film on a clean face, at 0 K. It is strained to a common cell with at least six of its atoms to a layer, and never to a smaller one or a multiple of that, even where the two lattices match, so it usually meets the face at many different sites. The work of adhesion is the work to part them, or twice the metal's surface energy if that is less. The contact angle follows from it by the Young–Dupré equation.", "method": "r²SCAN+rVV10 with PAW at 450 eV, in the DFT code. The learned potential PET-MAD searched for the face's reconstruction and the film's placing, and DFT relaxed the lowest that it found, with the ceramic's lower half held and the film's outer layers rigid. There is no dipole correction. Each material's crystal and surface energy, and an insulator's band edges, were calculated once beforehand, and aren't among this design's timed runs.", "check_against_measurements": {"summary": "This method failed its check. On 45 pairs that would react, changes in the work of adhesion were 1.3 J/m² from those of liquid drops, mostly read at second hand, where 0.45 was allowed and predicting none gives 0.94. Under half of the large changes had the right sign. The drops' works were divided by 0.78, for temperature. A real drop lies on the products of its reaction, while this film lies on the unreacted crystal. The angle was not scored, and the height and any barrier are unchecked.", "properties": {}}, "warnings": ["The film is perfectly ordered, and none of its elements is let gather at a face. Its contact angle is only formal."], "work_of_adhesion_J_per_m2": 3.37, "work_to_part_J_per_m2": 3.37, "work_to_part_before_sides_relax_J_per_m2": 4.02, "work_to_part_by_PET_MAD_J_per_m2": 2.88, "given_back_as_sides_relax_J_per_m2": {"film": 0.22, "ceramic": 0.43}, "contact_angle_degrees": 50, "metal_surface_energy_J_per_m2": 2.05, "ceramic_surface_energy_mean_of_both_faces_J_per_m2": 2.47, "first_layer_above_highest_ceramic_atom_angstrom": 1.56, "first_layer_to_nearest_ceramic_atom": {"Al–N": {"least_angstrom": 1.92, "mean_angstrom": 2.2, "film_atoms": 7, "film_atoms_near_the_least": 5, "near_means_within_angstrom": 0.35}, "Al–Mo": {"least_angstrom": 2.79, "mean_angstrom": 2.86, "film_atoms": 7, "film_atoms_near_the_least": 6, "near_means_within_angstrom": 0.35}, "Ti–N": {"least_angstrom": 1.88, "mean_angstrom": 2.08, "film_atoms": 7, "film_atoms_near_the_least": 6, "near_means_within_angstrom": 0.35}, "Ti–Mo": {"least_angstrom": 2.61, "mean_angstrom": 2.8, "film_atoms": 7, "film_atoms_near_the_least": 6, "near_means_within_angstrom": 0.35}}, "in_the_top_angstrom_of_a_cell_of_the_bare_face": "3 N and 4 Mo", "area_angstrom2": 96.7, "film_principal_strains": [0.048, -0.0481], "angle_as_laid_between_film_shortest_in_plane_bond_and_face_shortest_repeat_degrees": 56.7, "k_mesh": [5, 2, 1], "crystals": ["MoN is indexed in P63mc, with a = 5.723 Å, c = 5.630 Å, as DFT relaxed it. It started from the Crystallography Open Database's entry 1532798, which PET-MAD relaxed first.", "TiAl is indexed in P4/mmm, with a = 2.806 Å, c = 4.057 Å, as DFT relaxed it. It started from the Materials Project's entry mp-1953, which PET-MAD relaxed first."], "structure_relaxed_by_PET_MAD": {"cell_angstrom": [[0.0, 5.63, 0.0], [-17.17, 0.0, 0.0], [0.0, 0.0, 28.468]], "elements": ["N", "N", "N", "N", "N", "N", "Mo", "Mo", "Mo", "Mo", "Mo", "Mo", "Mo", "Mo", "Mo", "Mo", "Mo", "Mo", "N", "N", "N", "N", "N", "N", "N", "N", "N", "N", "N", "N", "Mo", "Mo", "Mo", "Mo", "Mo", "Mo", "Mo", "Mo", "Mo", "Mo", "Mo", "Mo", "N", "N", "N", "N", "N", "N", "N", "N", "N", "N", "N", "N", "Mo", "Mo", "Mo", "Mo", "Mo", "Mo", "Mo", "Mo", "Mo", "Mo", "Mo", "Mo", "N", "N", "N", "N", "N", "N", "N", "N", "N", "N", "N", "N", "Mo", "Mo", "Mo", "Mo", "Mo", "Mo", "Mo", "Mo", "Mo", "Mo", "Mo", "Mo", "N", "N", "N", "N", "N", "N", "Ti", "Ti", "Ti", "Ti", "Ti", "Ti", "Ti", "Al", "Al", "Al", "Al", "Al", "Al", "Al", "Ti", "Ti", "Ti", "Ti", "Ti", "Ti", "Ti", "Al", "Al", "Al", "Al", "Al", "Al", "Al", "Ti", "Ti", "Ti", "Ti", "Ti", "Ti", "Ti", "Al", "Al", "Al", "Al", "Al", "Al", "Al", "Ti", "Ti", "Ti", "Ti", "Ti", "Ti", "Ti", "Al", "Al", "Al", "Al", "Al", "Al", "Al"], "positions_angstrom": [[-4.288, 4.186, 5.59], [-10.011, 4.186, 5.59], [-15.734, 4.186, 5.59], [-1.424, 4.196, 5.5], [-7.148, 4.196, 5.5], [-12.871, 4.196, 5.5], [-2.812, 2.825, 6.243], [-8.536, 2.825, 6.243], [-14.259, 2.825, 6.243], [-0.028, 5.572, 6.238], [-5.752, 5.572, 6.238], [-11.475, 5.572, 6.238], [-0.038, 2.823, 6.262], [-5.762, 2.823, 6.262], [-11.485, 2.823, 6.262], [-2.816, 5.578, 6.24], [-8.539, 5.578, 6.24], [-14.262, 5.578, 6.24], [-1.422, 1.383, 5.604], [-7.145, 1.383, 5.604], [-12.868, 1.383, 5.604], [-4.288, 1.391, 6.772], [-10.011, 1.391, 6.772], [-15.735, 1.391, 6.772], [-0.004, 4.248, 7.83], [-5.728, 4.248, 7.83], [-11.451, 4.248, 7.83], [-2.849, 4.162, 7.829], [-8.572, 4.162, 7.829], [-14.296, 4.162, 7.829], [-4.236, 0.009, 8.526], [-9.959, 0.009, 8.526], [-15.682, 0.009, 8.526], [-1.493, 0.021, 8.553], [-7.216, 0.021, 8.553], [-12.94, 0.021, 8.553], [-4.334, 2.782, 8.55], [-10.057, 2.782, 8.55], [-15.781, 2.782, 8.55], [-1.375, 2.792, 8.59], [-7.099, 2.792, 8.59], [-12.822, 2.792, 8.59], [0.0, 1.276, 9.42], [-5.723, 1.276, 9.42], [-11.447, 1.276, 9.42], [-2.862, 1.454, 9.421], [-8.585, 1.454, 9.421], [-14.309, 1.454, 9.421], [-1.421, 4.169, 10.27], [-7.159, 4.181, 10.261], [-12.878, 4.173, 10.287], [-4.29, 4.263, 10.241], [-10.026, 4.273, 10.255], [-15.739, 4.269, 10.263], [-17.078, 2.799, 11.099], [-5.642, 2.799, 11.054], [-11.34, 2.808, 11.101], [-2.78, 5.62, 11.142], [-8.517, 5.634, 11.143], [-14.214, 5.63, 11.177], [-2.933, 2.814, 11.151], [-8.679, 2.827, 11.165], [-14.406, 2.82, 11.184], [-5.793, 5.572, 11.111], [-11.531, 5.576, 11.162], [-0.094, 5.572, 11.141], [-4.287, 1.345, 11.889], [-10.026, 1.37, 11.948], [-15.76, 1.331, 11.943], [-1.416, 1.443, 11.92], [-7.155, 1.466, 11.884], [-12.854, 1.477, 11.935], [-2.851, 4.206, 12.721], [-8.597, 4.252, 12.726], [-14.311, 4.232, 12.776], [-0.112, 4.207, 14.169], [-5.728, 4.231, 14.053], [-11.395, 4.284, 14.291], [-1.488, 0.011, 13.514], [-7.127, 0.001, 13.46], [-12.864, 0.053, 13.558], [-4.3, -0.018, 13.506], [-10.023, 0.003, 13.572], [-15.808, -0.102, 13.529], [-1.436, 2.815, 13.532], [-7.148, 2.847, 13.478], [-12.804, 2.936, 13.503], [-4.334, 2.828, 13.462], [-9.994, 2.851, 13.539], [-15.78, 2.808, 13.539], [-2.928, 1.504, 14.347], [-8.512, 1.349, 14.34], [-14.302, 1.461, 14.27], [0.018, 1.286, 14.485], [-5.728, 1.417, 14.174], [-11.476, 1.512, 14.464], [-20.293, 8.677, 15.998], [-17.826, 10.331, 16.014], [-22.845, 7.037, 16.048], [-27.801, 9.507, 16.109], [-25.419, 11.138, 16.034], [-30.268, 7.603, 15.967], [-32.694, 6.49, 15.971], [-17.91, 7.57, 16.17], [-32.556, 9.285, 16.191], [-20.256, 11.549, 15.993], [-25.44, 8.262, 15.995], [-22.85, 9.871, 15.965], [-27.804, 6.653, 16.149], [-30.273, 10.512, 16.194], [-18.784, 11.778, 18.323], [-33.492, 7.774, 18.364], [-21.256, 10.169, 18.31], [-26.156, 6.935, 18.331], [-23.722, 8.544, 18.315], [-28.615, 10.941, 18.361], [-31.025, 9.265, 18.411], [-18.799, 8.974, 18.365], [-33.465, 10.596, 18.364], [-21.218, 7.366, 18.333], [-26.155, 9.746, 18.365], [-23.725, 11.329, 18.347], [-28.62, 8.102, 18.362], [-31.082, 6.466, 18.354], [-19.601, 7.505, 20.66], [-34.318, 9.114, 20.66], [-22.054, 11.527, 20.66], [-26.96, 8.31, 20.66], [-24.507, 9.918, 20.66], [-29.413, 6.701, 20.66], [-31.866, 10.722, 20.66], [-19.601, 10.32, 20.66], [-34.318, 11.929, 20.66], [-22.054, 8.712, 20.66], [-26.96, 11.124, 20.66], [-24.507, 7.103, 20.66], [-29.413, 9.516, 20.66], [-31.866, 7.907, 20.66], [-20.395, 8.807, 22.968], [-17.942, 10.415, 22.968], [-22.848, 7.198, 22.968], [-27.754, 9.611, 22.968], [-25.301, 11.219, 22.968], [-30.206, 8.002, 22.968], [-32.659, 12.024, 22.968], [-17.942, 7.6, 22.968], [-32.659, 9.209, 22.968], [-20.395, 11.622, 22.968], [-25.301, 8.404, 22.968], [-22.848, 10.013, 22.968], [-27.754, 6.796, 22.968], [-30.206, 10.817, 22.968]]}, "structure_relaxed_by_DFT": {"cell_angstrom": [[0.0, 5.63, 0.0], [-17.17, 0.0, 0.0], [0.0, 0.0, 28.468]], "elements": ["N", "N", "N", "N", "N", "N", "Mo", "Mo", "Mo", "Mo", "Mo", "Mo", "Mo", "Mo", "Mo", "Mo", "Mo", "Mo", "N", "N", "N", "N", "N", "N", "N", "N", "N", "N", "N", "N", "Mo", "Mo", "Mo", "Mo", "Mo", "Mo", "Mo", "Mo", "Mo", "Mo", "Mo", "Mo", "N", "N", "N", "N", "N", "N", "N", "N", "N", "N", "N", "N", "Mo", "Mo", "Mo", "Mo", "Mo", "Mo", "Mo", "Mo", "Mo", "Mo", "Mo", "Mo", "N", "N", "N", "N", "N", "N", "N", "N", "N", "N", "N", "N", "Mo", "Mo", "Mo", "Mo", "Mo", "Mo", "Mo", "Mo", "Mo", "Mo", "Mo", "Mo", "N", "N", "N", "N", "N", "N", "Ti", "Ti", "Ti", "Ti", "Ti", "Ti", "Ti", "Al", "Al", "Al", "Al", "Al", "Al", "Al", "Ti", "Ti", "Ti", "Ti", "Ti", "Ti", "Ti", "Al", "Al", "Al", "Al", "Al", "Al", "Al", "Ti", "Ti", "Ti", "Ti", "Ti", "Ti", "Ti", "Al", "Al", "Al", "Al", "Al", "Al", "Al", "Ti", "Ti", "Ti", "Ti", "Ti", "Ti", "Ti", "Al", "Al", "Al", "Al", "Al", "Al", "Al"], "positions_angstrom": [[-4.288, 4.186, 5.59], [-10.011, 4.186, 5.59], [-15.734, 4.186, 5.59], [-1.424, 4.196, 5.5], [-7.148, 4.196, 5.5], [-12.871, 4.196, 5.5], [-2.812, 2.825, 6.243], [-8.536, 2.825, 6.243], [-14.259, 2.825, 6.243], [-0.028, 5.572, 6.238], [-5.752, 5.572, 6.238], [-11.475, 5.572, 6.238], [-0.038, 2.823, 6.262], [-5.762, 2.823, 6.262], [-11.485, 2.823, 6.262], [-2.816, 5.578, 6.24], [-8.539, 5.578, 6.24], [-14.262, 5.578, 6.24], [-1.422, 1.383, 5.604], [-7.145, 1.383, 5.604], [-12.868, 1.383, 5.604], [-4.288, 1.391, 6.772], [-10.011, 1.391, 6.772], [-15.735, 1.391, 6.772], [-0.004, 4.248, 7.83], [-5.728, 4.248, 7.83], [-11.451, 4.248, 7.83], [-2.849, 4.162, 7.829], [-8.572, 4.162, 7.829], [-14.296, 4.162, 7.829], [-4.236, 0.009, 8.526], [-9.959, 0.009, 8.526], [-15.682, 0.009, 8.526], [-1.493, 0.021, 8.553], [-7.216, 0.021, 8.553], [-12.94, 0.021, 8.553], [-4.334, 2.782, 8.55], [-10.057, 2.782, 8.55], [-15.781, 2.782, 8.55], [-1.375, 2.792, 8.59], [-7.099, 2.792, 8.59], [-12.822, 2.792, 8.59], [0.0, 1.276, 9.42], [-5.723, 1.276, 9.42], [-11.447, 1.276, 9.42], [-2.862, 1.454, 9.421], [-8.585, 1.454, 9.421], [-14.309, 1.454, 9.421], [-1.42, 4.166, 10.267], [-7.154, 4.191, 10.254], [-12.876, 4.177, 10.273], [-4.295, 4.252, 10.224], [-10.025, 4.27, 10.236], [-15.742, 4.261, 10.239], [-17.088, 2.785, 11.062], [-5.651, 2.786, 11.02], [-11.349, 2.791, 11.034], [-2.794, 5.62, 11.088], [-8.534, 5.628, 11.1], [-14.236, 5.626, 11.138], [-2.919, 2.802, 11.103], [-8.657, 2.812, 11.104], [-14.376, 2.809, 11.136], [-5.8, 5.584, 11.083], [-11.535, 5.583, 11.133], [-0.101, 5.587, 11.088], [-4.283, 1.353, 11.859], [-10.022, 1.375, 11.921], [-15.756, 1.323, 11.906], [-1.421, 1.44, 11.9], [-7.161, 1.452, 11.854], [-12.859, 1.469, 11.895], [-2.868, 4.209, 12.675], [-8.606, 4.261, 12.692], [-14.316, 4.235, 12.752], [-0.135, 4.205, 14.109], [-5.733, 4.229, 13.991], [-11.392, 4.288, 14.221], [-1.504, -0.01, 13.466], [-7.136, 0.01, 13.447], [-12.874, 0.054, 13.5], [-4.306, -0.005, 13.443], [-10.026, 0.023, 13.536], [-15.819, -0.116, 13.492], [-1.445, 2.806, 13.484], [-7.153, 2.838, 13.405], [-12.804, 2.944, 13.437], [-4.328, 2.826, 13.453], [-9.997, 2.88, 13.482], [-15.784, 2.818, 13.463], [-2.92, 1.494, 14.334], [-8.521, 1.374, 14.322], [-14.295, 1.496, 14.207], [0.011, 1.323, 14.431], [-5.733, 1.421, 14.123], [-11.482, 1.512, 14.431], [-20.317, 8.691, 15.938], [-17.851, 10.253, 15.959], [-22.84, 7.089, 15.998], [-27.845, 9.546, 16.039], [-25.462, 11.149, 15.953], [-30.264, 7.652, 15.9], [-32.679, 6.569, 15.857], [-17.943, 7.51, 16.105], [-32.529, 9.328, 16.112], [-20.252, 11.539, 15.938], [-25.483, 8.292, 15.933], [-22.905, 9.916, 15.913], [-27.817, 6.673, 16.094], [-30.311, 10.584, 16.183], [-18.782, 11.751, 18.266], [-33.505, 7.802, 18.275], [-21.288, 10.158, 18.227], [-26.18, 6.947, 18.254], [-23.741, 8.543, 18.238], [-28.648, 10.956, 18.313], [-31.039, 9.268, 18.379], [-18.827, 8.93, 18.301], [-33.456, 10.607, 18.279], [-21.214, 7.342, 18.255], [-26.173, 9.752, 18.292], [-23.753, 11.327, 18.269], [-28.628, 8.117, 18.298], [-31.105, 6.476, 18.286], [-19.621, 7.514, 20.581], [-34.339, 9.122, 20.581], [-22.074, 11.535, 20.581], [-26.98, 8.318, 20.581], [-24.527, 9.926, 20.581], [-29.433, 6.709, 20.581], [-31.886, 10.731, 20.581], [-19.621, 10.328, 20.581], [-34.338, 11.937, 20.581], [-22.074, 8.72, 20.581], [-26.98, 11.133, 20.581], [-24.527, 7.111, 20.581], [-29.433, 9.524, 20.581], [-31.886, 7.916, 20.581], [-20.415, 8.815, 22.889], [-17.962, 10.423, 22.889], [-22.868, 7.206, 22.889], [-27.774, 9.619, 22.889], [-25.321, 11.228, 22.889], [-30.227, 8.011, 22.889], [-32.679, 12.032, 22.889], [-17.962, 7.608, 22.889], [-32.679, 9.217, 22.889], [-20.415, 11.63, 22.889], [-25.321, 8.413, 22.889], [-22.868, 10.021, 22.889], [-27.774, 6.804, 22.889], [-30.226, 10.826, 22.889]]}, "notes_on_the_results": {"warnings": ["The ceramic's top, from which the height is taken, is at its highest N, and 0.25 Å above the bare face's. Of the atoms in its outer 1 Å, 6 of 9 N have risen by 0.12 to 0.25 Å. The rest have kept their heights within 0.1 Å.", "By PET-MAD's energies of known phases, these two would react, by 0.72 eV an atom. This is their contact before any new phase has grown."]}, "run_times": ["search of a film's placings with PET-MAD (152 atoms): 160 s on 16 vCPUs (AMD EPYC).", "r²SCAN+rVV10 relaxation of a slab, 5 runs (56 to 152 atoms): 75 to 1,070 s each on 16 vCPUs (AMD EPYC, Intel Xeon)."]}